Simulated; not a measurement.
{"formula": "CuSbSe2", "space_group": "Pnma", "property": "point defect", "of": {"defect": "Se vacancy", "site": ["Se", "4c", 0.1213, 0.25, 0.3236]}, "method": {"name": "DD-RSH-CAM supercell at one k-point, with the atoms held where r²SCAN+rVV10 left them after a search in PBEsol, and corrected for its size", "program": "VASP 6.6.1, with our DFT code for the band gap and the permittivities, and pydefect 0.10.1 for the correction", "known_error": "Seven anion vacancies' levels were 0.2 eV from measured ones on average."}, "notes": ["The remaining notes are on the crystal's structure and ground state.", "r²SCAN+rVV10 puts Cu's and Ag's filled d levels too high, so such a compound's gap is typically 0.6 to 1.1 eV too narrow, and can close."], "caution": "Some of these results are doubtful; see the notes after them.", "structure": {"cell": {"a": 6.347, "b": 3.969, "c": 14.923}, "sites": [["Cu", "4c", 0.2462, 0.25, 0.1716], ["Sb", "4c", 0.2749, 0.25, 0.9404], ["Se", "4c", 0.1213, 0.25, 0.3236], ["Se", "4c", 0.3756, 0.25, 0.5972]], "relaxed_in": "r²SCAN+rVV10", "starting_structure": "a calculated one from the Materials Project"}, "values": {"host_band_gap_eV": 1.31, "stable_charges": [2, 0], "further_charges_may_be_stable": true, "transition_levels": [{"charges": "+2/0", "above_valence_band_eV": 0.59, "below_conduction_band_eV": 0.72}]}, "ground_state": {"method": "r²SCAN+rVV10", "program": "our DFT code", "energy_above_hull_meV_per_atom": 0, "magnetic_order": "none"}, "notes_on_the_results": {"notes": ["Charges from +2 to 0 were calculated, in a supercell of 64 atoms whose images lie 10.2 Å apart. There, at one mean-value k-point, away from Γ, VASP relaxed eight defect structures with PBEsol, and then, with r²SCAN+rVV10, the best at each charge that the defect held. A relaxation stops, often at its first step in the second functional, once it is predicted to gain under 4 meV more in the first or 8 meV in the second, and that gain is counted. One that runs out of steps may have up to 50 meV left. The size correction (after Kumagai and Oba) uses a static permittivity of 16 to 55 by axis. Of two sites it is on the one that is lowest at a charge of +2, by 0.17 eV in PBEsol. Its other charges were started only there, and on another site its levels may differ.", "VASP then ran DD-RSH-CAM on three of the defect's structures and on the perfect cell, with the atoms held. Those are the states that were stable in r²SCAN or might become so, and the hybrid hasn't tested any other charge. The valence-band top is the perfect cell's highest level, moved by r²SCAN's step from its k-point to the true top, and the gap of 1.3 eV is DD-RSH-CAM's by our DFT code. These values leave out spin–orbit coupling, which narrows the ground state's gap by 0.04 eV. DD-RSH-CAM's share of exact exchange falls from 100% at short range to 6% at long range, which is the inverse of the crystal's electronic permittivity, and is half way between at 0.4 Å. In our tests DD-RSH-CAM gives Cu₂O its measured gap, but makes those of CuCl, CuBr and CuI 0.5 to 0.8 eV too wide.", "As the Fermi level rises through the gap, the defect's charge goes from +2 to 0. (+2/0) lies 0.59 eV above the valence-band top and 0.72 eV below the conduction-band bottom. It takes more than one electron at once (negative U), and there the charge +1 lies 0.33 eV higher. No negative state was found to be stable in the gap.", "Counting from the valence-band top, the study from r²SCAN+rVV10's energies, in HSE06's gap of 1.2 eV, has (+2/0) at 0.45 eV. That puts (+2/0) 0.76 eV below HSE06's conduction-band bottom.", "At a charge of +2, its 2 nearest Cu (at first 2.39 Å away) move by 0.5 to 0.9 Å outwards, and its 2 nearest Sb (at first 2.72 Å away) move about 0.3 Å outwards. At a charge of 0, its 2 nearest Cu (at first 2.39 Å away) move by 0.6 to 0.9 Å outwards, and its 2 nearest Sb (at first 2.72 Å away) move about 0.35 Å inwards.", "No run was made at a negative charge, since the search stops where PBEsol shows no level of the defect's own for more electrons, so such a state isn't ruled out. Not every starting structure settled in the search for a distortion that traps an electron at a charge of +2, so a lower state at a charge of +1 may have been missed.", "The study in r²SCAN has these doubts, which the hybrid hasn't tested. With the Fermi level at the conduction-band bottom, Sb on Se's site and a distant vacancy of Sb together cost 2.5 eV less, so there this vacancy may turn into such a pair."]}, "run_times": {"this_property": ["Our DFT code, r²SCAN DFPT permittivity and Born charges with their ground state (16 atoms, 72 k-points, 200-point k-mesh for the density and further k-points of its own for the field's response): 4.7 min on 16 vCPUs (AMD EPYC).", "Our DFT code, RPA@r²SCAN dielectric matrix at one q-point with its ground state (16 atoms, 4 k-points, 1,568 empty bands, 150 eV screening cutoff): 78 s on 16 vCPUs (AMD EPYC).", "Our DFT code, DD-RSH-CAM single point (16 atoms, 64 k-points): 4.2 min on 32 vCPUs (AMD EPYC).", "Our DFT code, DD-RSH-CAM's screened stand-in single point with band energies (16 atoms, 64 k-points, bands at 3 k-points): 4.0 min on 32 vCPUs (AMD EPYC).", "Our DFT code, r²SCAN single point, 2 runs (16 atoms): 11 s (24 k-points) and 31 s (112 k-points) on 4 vCPUs (AMD EPYC).", "Our DFT code, r²SCAN single point with band energies, 3 runs (16 atoms, 72 k-points): from 9 s (bands at 32 k-points) to 17 s (bands at 95 k-points) on 16 vCPUs (AMD EPYC), summing to 36 s.", "Our DFT code, r²SCAN single point with band energies, 2 runs (16 atoms): 22 s (72 k-points, bands at 6 k-points) and 24 s (64 k-points, bands at 4 k-points) on 4 vCPUs (AMD EPYC).", "Our DFT code, HSE06 single point with band energies (16 atoms, 64 k-points, bands at 3 k-points): 3.3 min on 32 vCPUs (AMD EPYC).", "Our DFT code, HSE06 single point (16 atoms, 64 k-points): 2.2 min on 32 vCPUs (AMD EPYC).", "Our DFT code, r²SCAN DFPT Γ-point phonons, permittivity and Born charges with their ground state (16 atoms, 72 k-points, 200-point k-mesh for the density and further k-points of its own for the field's response): 6.0 min on 16 vCPUs (AMD EPYC).", "pydefect, finite-size charge corrections, 9 runs: 2 to 3 s each on 4 vCPUs, summing to 22 s.", "Its runs, timed or not, include those on the perfect crystal, and the semilocal search for the defect's structures."]}}